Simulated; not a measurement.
{"reaction": "[Ti(OH)₄(H₂O)₂] + C₂H₄O₂ ⇌ [Ti(C₂H₃O₂)(OH)₃(H₂O)] + 2 H₂O", "what": "Exchange of hydroxide, oxide or water for C₂H₄O₂, to give Ti(IV) with 1 × acetate, at a net charge of 0", "ligand": {"name": "acetate", "as_a_neutral_molecule": "C₂H₄O₂", "SMILES_without_its_movable_protons,_and_with_its_donors_numbered": "[O-:1]C(C)=[O:2]"}, "about": "An equilibrium in water at 25 °C and infinite dilution, of the sort that decides what wet etches, cleans and polishes dissolve and keep in solution. A complex here has one central atom, and is given in its lowest form found, with whatever number of bound waters that has. Ions and ligands are crossed to fill series, so many of these species would really precipitate, polymerise or react further, or form too slowly to be seen, and none of that is considered.", "series": ["Exchange of hydroxide, oxide or water for C₂H₄O₂, to give M(IV) with 1 × acetate, at a net charge of 0", "Exchange of hydroxide, oxide or water for L, with a charge of 0, to give Ti(IV) with 1 × L, at a net charge of 0", "Exchange of hydroxide, oxide or water for C₂H₄O₂, to give Ti(IV) with n × acetate, at a net charge of 0", "Exchange of hydroxide, oxide or water for C₂H₄O₂, to give Ti(IV) with 1 × acetate, at a net charge of q"], "method": {"solvent": "There are two models of the water, both inside a continuum. The fuller one gives each solute 12 explicit outer waters, beyond any that are bound to its centre. The other has no outer waters. The continuum has no hydrogen bonds, and hydrates small or highly charged ions too weakly, so without outer waters a reaction that neutralises charge is often too favourable by many powers of ten.", "structures": "The learned potential OrbMol-v2, with a cheap continuum and corrections from DFT, searched the number of bound waters, the donors, the protons' places, the shape and the conformation. The lowest forms were then relaxed in B3LYP-D4 by PySCF, in C-PCM water with SMD's radii, with def2-SVP on H to F, def2-TZVP on heavier atoms (less the main groups' f functions), and diffuse functions on N, chalcogens and halogens. They were ranked by their free energy in ωB97M-V, the main method, less 8 kJ/mol for each bound water, which is our estimate of its gain from outer waters. The lowest was given outer waters, as were any close second and any likely form with one or two more bound waters, which may last only among outer ones. The lowest of those was then taken, by that method and the potential's vibrations, or by DFT's own where those were in doubt. It's used in every method. The model with no outer waters uses the form from which that cluster was begun, which needn't be its own lowest. Except under its clusters, a species is described below as it is with no outer waters.", "outer_waters": "The learned potential searched about 250 arrangements of the outer waters on that form, and B3LYP-D4 relaxed the whole of the likeliest cluster in which the solute keeps its protons and ligands. Its vibrations are from one-sided differences of DFT's forces, less the potential's estimate of their anharmonic error. A solute X has the chemical potential of X(H₂O)₁₂, less that of (H₂O)₁₂ at a twelfth of the liquid's concentration. One minimum so stands for the liquid's many arrangements. Bound waters may come off as it relaxes, which leaves more than 12 outer ones, and those further ones are subtracted at water's own chemical potential. The solute's conformation isn't searched again among the waters, so it may keep an inner hydrogen bond that they would really open. A free ligand, or an ion with only water's ligands, usually has the mean of two or three independent searches. Any CCSD(T) value with outer waters is ωB97M-V's, plus what CCSD(T) changes in the reaction without them, in which each proton is for this counted as H₃O⁺ less H₂O. There is none if a species has another form among the waters.", "free_energies": "All methods share the terms for nuclear motion: a rigid rotor with B3LYP-D4's unscaled harmonic vibrations, from differences of its forces, with Grimme's free-rotor entropy for modes under about 100 cm⁻¹. Small imaginary wavenumbers, which waters' nearly free turns often give, count as real. The terms include the spin's multiplicity and the symmetry number, which for a complex and its clusters is that of its donors on the nearest ideal polyhedron, halved if it's chiral and its ligand isn't. A linear complex has the whole molecule's, if that is larger. Other forms, conformers and orbital degeneracy aren't counted. Solutes are at 1 mol/L, and water is the pure liquid.", "stand_ins": "So it searched again, with a closed-shell element standing in for the centre, for the outer waters of [Ti(OH)₄(H₂O)₂], and for the outer waters of [Ti(C₂H₃O₂)(OH)₃(H₂O)]. DFT relaxed both results with the real element, and the second was taken if it was clearly lower or a new form.", "energies": "Final energies are single points by PySCF, in the def2-TZVPD basis with density fitting, in SMD's continuum of water at 25 °C, with SMD18's radii for Br and I and at least 2 Å for each metal. Elements past Kr have def2's scalar-relativistic core potentials, and there is no other relativity, no spin–orbit coupling and no counterpoise correction. The second continuum is C-PCM, with 1.2 times the van der Waals radii (1.32 Å for H, and at least 2.4 Å for metals) and no surface tensions. The values in a vacuum are on the same structures. There most ions with two or more negative charges don't bind their last electrons, which only the basis holds in. CCSD(T) is a composite estimate of its basis limit in a vacuum, with ωB97M-V's solvation energy added: Hartree–Fock in quadruple zeta, MP2's correlation extrapolated from triple and quadruple zeta (both by PySCF), and Psi4's DLPNO-CCSD(T) less its local MP2 in triple zeta, with its normal cut-offs, but for a tight one on pairs and looser ones on triples. The bases are jun-cc-pV(n+d)Z for H, B to F and Al to Cl, cc-pwCVnZ for the d block, and aug-cc-pwCVnZ less its highest diffuse shell for the heavier p block, with core potentials from Cu on. The d block's outer cores and the heavier p block's d shells are correlated, and other cores are frozen. On 14 small reactions of ours, the local approximation was 0.014 eV (0.6% of their mean size) from canonical CCSD(T) on average, and at most 0.04 eV (3%), and bound every complex a little too weakly. The local approximation can err more for a metal's oxo ions than for other species. On seven such reactions it was within 0.04 eV of canonical CCSD(T) for four, and off by 1.0, 2.2 and 2.3 powers of ten for the rest, the last being for HMnO₄'s pKa with no outer waters, which it puts at −2.0 against the canonical −4.3 (about 50% off).", "water": "With outer waters, a water molecule's chemical potential is the step from (H₂O)₁₂ to (H₂O)₁₃, by the means of about 16 searches of each. Without them, it's that of one molecule in the continuum, at 55.34 mol/L.", "properties": "Charges, spins and Wiberg's bond orders are of ωB97M-V's orbitals in SMD, in intrinsic atomic orbitals that are built on the free atoms' Hartree–Fock orbitals. The frontier levels are that calculation's too, where the lowest empty one is often a diffuse state, and the dipole is about the centre of mass.", "tests": "Of 464 species that were searched again with twice the starts, 13 came out over 14 kJ/mol lower with outer waters, which is 2.5 powers of ten in a constant, and 13 as much higher. The largest fall was 25 kJ/mol. Of 925 searches of outer waters on ions that had several, 1 ended over 25 kJ/mol above their middle one, or the lower of two. Such a stray is left out, but wouldn't be noticed in a complex with a ligand, which nearly always has only one. In 189 reactions with no outer waters, ωB97M-V/def2-QZVPPD was 2.9 kJ/mol from the main method on average (4.2% of their free energies' mean size). In 189 reactions with no outer waters, ωB97M-V by Psi4 was 0.9 kJ/mol from the main method on average (1.3% of their free energies' mean size).", "runs": "The runs below include those on rival forms, whose warnings needn't apply to the forms that are used."}, "results": [{"model": "with 12 outer waters", "equation": "[Ti(OH)₄(H₂O)₂] + C₂H₄O₂ ⇌ [Ti(C₂H₃O₂)(OH)₃(H₂O)] + 2 H₂O", "known_error": "We found too few measured constants of this sort to check it. As a rough guide, this is the check of our binding constants. Against 553 binding constants that were measured, or follow from measured constants, ωB97M-V's values with 12 outer waters were 2.5 powers of ten off on average (50% of their mean size), with a mean error of +1.8.", "scatter": "Independent searches of one solute's outer waters scatter by about 6 kJ/mol, which here is a standard deviation of about 1.4 in the value.", "log₁₀ K of exchange": {"ωB97M-V": 6.0, "PBE0-D3(BJ)": 6.3, "r²SCAN-D4": 5.0, "CCSD(T)": 6.8}, "agreement": "The 4 methods agree in sign, and span 1.8, or 30% of ωB97M-V's value. They share the structures and the model of the water, whose errors aren't in that spread."}, {"model": "with no outer waters", "equation": "[Ti(OH)₄(H₂O)₂] + C₂H₄O₂ ⇌ [Ti(C₂H₃O₂)(OH)₃(H₂O)] + 2 H₂O", "known_error": "We found too few measured constants of this sort to check it. As a rough guide, this is the check of our binding constants. Against 553 binding constants that were measured, or follow from measured constants, ωB97M-V's values with no outer waters were 9.3 powers of ten off on average (185% of their mean size), with a mean error of +9.3.", "log₁₀ K of exchange": {"ωB97M-V": 6.1, "PBE0-D3(BJ)": 6.3, "r²SCAN-D4": 6.0, "LC-ωPBE-D3(BJ)": 6.9, "CCSD(T)": 6.9}, "agreement": "The 5 methods agree in sign, and span 0.9, or 15% of ωB97M-V's value. They share the structures and the model of the water, whose errors aren't in that spread.", "in_another_continuum": {"ωB97M-V in C-PCM": 6.3}}], "free_energy's_parts_kJ_per_mol": {"ωB97M-V energy in a vacuum": -35.5, "ωB97M-V SMD solvation": 11.8, "B3LYP-D4 nuclear motion, with spin and symmetry": -11.4, "total with no outer waters": -35.0, "ωB97M-V change to the model with outer waters": 0.6, "total with 12 outer waters": -34.5}, "species": [{"species": "[Ti(OH)₄(H₂O)₂]", "spin": "singlet", "coordination_number": 6, "shape": "distorted octahedral", "opposite_each_other": ["H₂O and OH", "H₂O and OH", "OH and OH"], "bonds_to_the_centre": [{"donor": "OH", "B3LYP-D4_lengths_Å": [1.843, 1.851, 1.873, 1.9], "ωB97M-V_bond_orders": [0.96, 0.92, 0.86, 0.77]}, {"donor": "H₂O", "B3LYP-D4_lengths_Å": [2.32, 2.424], "ωB97M-V_bond_orders": [0.22, 0.17]}], "ωB97M-V_charges_e": {"Ti": 1.49, "OH, on average": -0.43, "H₂O, on average": 0.12}, "most_positive_proton": {"on": "O", "ωB97M-V_charge_e": 0.427, "B3LYP-D4_bond_length_Å": 0.97}, "ωB97M-V_levels_eV": {"highest filled": -10.737, "lowest empty": 0.595}, "ωB97M-V_dipole_D": 10.85, "ωB97M-V_SMD_solvation_energy_kJ_per_mol": -156.3, "CCSD_T1_diagnostic": 0.0224, "B3LYP-D4_zero_point_energy_kJ_per_mol": 260.5, "symmetry_number": 2, "searched": {"relaxations by the learned potential": 264, "constitutions ranked by DFT": 17, "forms that DFT began to relax": 7}, "other_forms": [{"form": "[Ti(OH)₄]", "spin": "singlet", "shape": "tetrahedral", "donors": {"OH": 4}, "free_energy_above_it_with_no_outer_waters_kJ_per_mol": {"ωB97M-V": -23.2, "PBE0-D3(BJ)": -31.7, "r²SCAN-D4": -17.3, "LC-ωPBE-D3(BJ)": -33.4}}, {"form": "[Ti(OH)₄(H₂O)]", "spin": "singlet", "shape": "trigonal bipyramidal", "donors": {"OH": 4, "H₂O": 1}, "free_energy_above_it_with_no_outer_waters_kJ_per_mol": {"ωB97M-V": -15.1, "PBE0-D3(BJ)": -18.9, "r²SCAN-D4": -11.7, "LC-ωPBE-D3(BJ)": -19.8}}], "forms_compared_with_outer_waters": {"about": "Each is from its own search, and as DFT left it. Their free energies are by ωB97M-V and the learned potential's vibrations, and are unsure by about 10 kJ/mol. ", "forms": [{"form": "[Ti(OH)₄(H₂O)₂]", "spin": "singlet", "shape": "octahedral", "donors": {"OH": 4, "H₂O": 2}, "free_energy_kJ_per_mol": 0}, {"form": "[Ti(OH)₄(H₂O)]", "spin": "singlet", "shape": "trigonal bipyramidal", "donors": {"OH": 4, "H₂O": 1}, "free_energy_kJ_per_mol": 0}, {"form": "[Ti(OH)₄]", "spin": "singlet", "shape": "tetrahedral", "donors": {"OH": 4}, "free_energy_kJ_per_mol": 4}]}, "its_clusters_with_outer_waters": [{"hydrogen_bonds_given_to_the_outer_waters": 8, "hydrogen_bonds_taken_from_them": 6, "ωB97M-V_charge_on_them_e": 0.03, "B3LYP-D4_bonds_to_the_centre_Å": {"OH": [1.845, 1.846, 1.859, 1.969], "H₂O": [2.232, 2.536]}, "ωB97M-V_chemical_potential_less_that_with_no_outer_waters_kJ_per_mol": 7.1}, {"hydrogen_bonds_given_to_the_outer_waters": 6, "hydrogen_bonds_taken_from_them": 6, "ωB97M-V_charge_on_them_e": 0.01, "B3LYP-D4_bonds_to_the_centre_Å": {"OH": [1.823, 1.834, 1.872, 1.958], "H₂O": [2.372, 2.415]}, "ωB97M-V_chemical_potential_less_that_with_no_outer_waters_kJ_per_mol": -1.8}]}, {"species": "C₂H₄O₂", "spin": "singlet", "the_ligands'_movable_protons_are_on": {"carboxyl O": 1}, "most_positive_proton": {"on": "O", "ωB97M-V_charge_e": 0.427, "B3LYP-D4_bond_length_Å": 0.976}, "ωB97M-V_most_negative_donor's_charge_e": -0.61, "ωB97M-V_levels_eV": {"highest filled": -10.77, "lowest empty": 0.988}, "ωB97M-V_dipole_D": 2.73, "ωB97M-V_SMD_solvation_energy_kJ_per_mol": -27.4, "CCSD_T1_diagnostic": 0.0145, "B3LYP-D4_zero_point_energy_kJ_per_mol": 159.4, "symmetry_number": 1, "searched": {"relaxations by the learned potential": 132, "constitutions ranked by DFT": 1, "forms that DFT began to relax": 3}, "its_clusters_with_outer_waters": [{"hydrogen_bonds_given_to_the_outer_waters": 1, "hydrogen_bonds_taken_from_them": 2, "ωB97M-V_charge_on_them_e": 0.03, "ωB97M-V_chemical_potential_less_that_with_no_outer_waters_kJ_per_mol": 9.3}, {"hydrogen_bonds_given_to_the_outer_waters": 1, "hydrogen_bonds_taken_from_them": 3, "ωB97M-V_charge_on_them_e": -0.03, "ωB97M-V_chemical_potential_less_that_with_no_outer_waters_kJ_per_mol": 13.1}, {"hydrogen_bonds_given_to_the_outer_waters": 1, "hydrogen_bonds_taken_from_them": 2, "ωB97M-V_charge_on_them_e": 0.03, "ωB97M-V_chemical_potential_less_that_with_no_outer_waters_kJ_per_mol": 9.5}]}, {"species": "[Ti(C₂H₃O₂)(OH)₃(H₂O)]", "spin": "singlet", "coordination_number": 6, "shape": "distorted octahedral", "opposite_each_other": ["H₂O and OH", "OH and carboxyl O of C₂H₃O₂"], "bonds_to_the_centre": [{"donor": "carboxyl O of C₂H₃O₂", "B3LYP-D4_lengths_Å": [2.111, 2.189], "ωB97M-V_bond_orders": [0.38, 0.3]}, {"donor": "OH", "B3LYP-D4_lengths_Å": [1.827, 1.828, 1.831], "ωB97M-V_bond_orders": [1.0, 0.97, 0.98]}, {"donor": "H₂O", "B3LYP-D4_lengths_Å": [2.266], "ωB97M-V_bond_orders": [0.23]}], "ωB97M-V_charges_e": {"Ti": 1.49, "C₂H₃O₂": -0.54, "OH, on average": -0.37, "H₂O": 0.14}, "most_positive_proton": {"on": "O", "ωB97M-V_charge_e": 0.434, "B3LYP-D4_bond_length_Å": 0.971}, "ωB97M-V_levels_eV": {"highest filled": -11.03, "lowest empty": 0.478}, "ωB97M-V_dipole_D": 7.56, "ωB97M-V_SMD_solvation_energy_kJ_per_mol": -110.3, "CCSD_T1_diagnostic": 0.0225, "B3LYP-D4_zero_point_energy_kJ_per_mol": 296.7, "symmetry_number": 1, "searched": {"relaxations by the learned potential": 528, "constitutions ranked by DFT": 73, "forms that DFT began to relax": 12}, "other_forms": [{"form": "[Ti(C₂H₃O₂)(OH)₃(H₂O)₂]", "spin": "singlet", "shape": "octahedral", "donors": {"carboxyl O of C₂H₃O₂": 1, "OH": 3, "H₂O": 2}, "free_energy_above_it_with_no_outer_waters_kJ_per_mol": {"ωB97M-V": 16.0, "PBE0-D3(BJ)": 13.6, "r²SCAN-D4": 12.3, "LC-ωPBE-D3(BJ)": 17.8}}, {"form": "[Ti(C₂H₃O₂)(OH)₃]", "spin": "singlet", "shape": "trigonal bipyramidal", "donors": {"carboxyl O of C₂H₃O₂": 2, "OH": 3}, "free_energy_above_it_with_no_outer_waters_kJ_per_mol": {"ωB97M-V": 5.8, "PBE0-D3(BJ)": -0.2, "r²SCAN-D4": 6.6, "LC-ωPBE-D3(BJ)": 1.0}}], "B3LYP-D4_harmonic_wavenumbers_cm⁻¹": "56 78 86 122 136 139 158 176 194 208 217 228 244 247 264 271 348 398 478 485 501 551 578 613 651 668 683 715 976 1012 1050 1348 1389 1418 1495 1536 1577 3046 3133 3175 3753 3786 3788 3794 3830", "B3LYP-D4_atoms_Å": "Ti 0.000 0.000 0.000; O -0.579 1.296 -1.666; C 0.169 2.215 -1.214; C 0.319 3.536 -1.892; O 0.823 1.938 -0.149; H -0.538 3.739 -2.546; H 1.233 3.497 -2.508; H 0.446 4.335 -1.148; O -0.723 -1.442 -0.860; O 1.749 -0.307 -1.408; O -1.385 0.557 1.053; O 1.097 -0.643 1.318; H -1.090 -1.408 -1.758; H 2.592 0.091 -1.136; H 1.946 -1.242 -1.582; H -2.316 0.454 0.799; H 2.011 -0.930 1.168", "forms_compared_with_outer_waters": {"about": "Each is from its own search, and as DFT left it. Their free energies are by ωB97M-V and the learned potential's vibrations, and are unsure by about 10 kJ/mol. ", "forms": [{"form": "[Ti(C₂H₃O₂)(OH)₃(H₂O)]", "spin": "singlet", "shape": "octahedral", "donors": {"carboxyl O of C₂H₃O₂": 2, "OH": 3, "H₂O": 1}, "free_energy_kJ_per_mol": 0}, {"form": "[Ti(C₂H₃O₂)(OH)₃(H₂O)₂]", "spin": "singlet", "shape": "octahedral", "donors": {"carboxyl O of C₂H₃O₂": 1, "OH": 3, "H₂O": 2}, "free_energy_kJ_per_mol": 6}]}, "its_clusters_with_outer_waters": [{"hydrogen_bonds_given_to_the_outer_waters": 5, "hydrogen_bonds_taken_from_them": 5, "ωB97M-V_charge_on_them_e": 0.14, "B3LYP-D4_bonds_to_the_centre_Å": {"carboxyl O of C₂H₃O₂": [2.143, 2.28], "OH": [1.798, 1.821, 1.865], "H₂O": [2.149]}, "ωB97M-V_chemical_potential_less_that_with_no_outer_waters_kJ_per_mol": -4.2}], "the_first_cluster's_B3LYP-D4_atoms_Å": "Ti 0.000 0.000 0.000; O -0.876 1.662 -1.292; C 0.002 2.459 -0.838; C 0.156 3.851 -1.353; O 0.779 1.995 0.061; H -0.801 4.232 -1.731; H 0.873 3.817 -2.191; H 0.566 4.511 -0.577; O -0.907 -1.344 -0.923; O 1.375 0.029 -1.651; O -1.265 0.411 1.245; O 1.205 -0.790 1.076; H -0.969 -1.417 -1.908; H 2.321 0.247 -1.426; H 1.423 -0.744 -2.280; H -2.079 0.924 1.012; H 2.052 -1.246 0.825; O 3.475 -2.031 0.282; H 3.992 -2.496 0.957; H 3.110 -2.734 -0.322; O 3.945 0.414 -0.976; H 3.955 -0.418 -0.456; H 3.870 1.146 -0.321; O -1.158 -1.537 -3.637; H -1.944 -2.014 -3.940; H -1.313 -0.579 -3.848; O -3.342 1.921 0.251; H -2.739 2.050 -0.502; H -4.012 1.267 -0.071; O -1.394 1.150 -3.952; H -1.258 1.433 -3.019; H -2.268 1.491 -4.196; O 1.563 -2.016 -3.359; H 1.768 -2.742 -2.722; H 0.604 -2.074 -3.554; O -0.187 -3.876 -0.133; H -0.482 -2.970 -0.400; H -0.831 -4.478 -0.535; O 2.243 -3.776 -1.366; H 1.375 -3.931 -0.915; H 2.626 -4.664 -1.558; O -5.114 -0.014 -0.551; H -4.523 -0.805 -0.451; H -5.317 0.033 -1.498; O -3.400 -2.073 -0.102; H -3.582 -2.893 -0.584; H -2.492 -1.801 -0.391; O 3.392 2.537 0.729; H 3.696 3.388 0.378; H 2.436 2.491 0.502; O 3.414 -6.218 -1.946; H 3.149 -6.929 -1.342; H 3.162 -6.542 -2.826"}], "run_times": ["a search by a learned potential (OrbMol-v2, with a cheap continuum), with single points by B3LYP-D4 in C-PCM water in PySCF, 4 runs (3 to 20 atoms): 18 to 324 s each on 8 vCPUs (AMD EPYC).", "relaxation of the likeliest forms by B3LYP-D4 in C-PCM water, in PySCF, 5 runs (15 to 20 atoms): 50 to 450 s each on 8 vCPUs (AMD EPYC, Intel Xeon).", "a search by a learned potential (OrbMol-v2, with a cheap continuum), with single points and forces by B3LYP-D4 in C-PCM water in PySCF, 3 runs (18 to 23 atoms): 146 to 850 s each on 8 vCPUs (AMD EPYC, Intel Xeon).", "relaxation of the likeliest forms by B3LYP-D4 in C-PCM water, in PySCF, 2 runs (3 to 8 atoms): 17 to 38 s each on 4 vCPUs (AMD EPYC).", "vibrations by B3LYP-D4 in C-PCM water, in PySCF, 4 runs (3 to 12 atoms): 5 to 366 s each on 4 vCPUs (AMD EPYC).", "def2-TZVPD single points in PySCF, in four functionals in SMD water, and in ωB97M-V also in C-PCM and a vacuum, 15 runs (3 to 20 atoms): 11 to 767 s each on 4 vCPUs (AMD EPYC).", "vibrations by B3LYP-D4 in C-PCM water, in PySCF, 4 runs (14 to 20 atoms): 168 to 470 s each on 16 vCPUs (AMD EPYC, Intel Xeon).", "a search for forms with more bound waters by a learned potential (OrbMol-v2, with a cheap continuum), with single points by B3LYP-D4 in C-PCM water in PySCF, 2 runs (18 to 23 atoms): 66 to 75 s each on 8 vCPUs (AMD EPYC, Intel Xeon).", "a search of outer waters by a learned potential (OrbMol-v2, with a cheap continuum), 13 runs (44 to 56 atoms): 400 to 1,031 s each on 32 vCPUs (AMD EPYC, Intel Xeon).", "relaxation with outer waters by B3LYP-D4 in C-PCM water, in PySCF, 23 runs (44 to 56 atoms): 288 to 1,223 s each on 16 vCPUs (AMD EPYC, Intel Xeon).", "a search of outer waters by a learned potential (OrbMol-v2, with a cheap continuum), with a closed-shell stand-in for the centre, 10 runs (45 to 56 atoms): 612 to 1,769 s each on 32 vCPUs (AMD EPYC, Intel Xeon).", "def2-TZVPD single points in PySCF, in three functionals in SMD water, 9 runs (45 to 53 atoms): 791 to 1,217 s each on 16 vCPUs (AMD EPYC).", "vibrations with outer waters by B3LYP-D4 in C-PCM water, in PySCF, 9 runs (44 to 53 atoms): 1,165 to 2,339 s each on 32 vCPUs (AMD EPYC, Intel Xeon).", "def2-TZVPD single points in PySCF, in three functionals in SMD water, 3 runs (44 atoms): 1,020 to 1,484 s each on 8 vCPUs (AMD EPYC, Intel Xeon).", "def2-TZVPD single points in PySCF, in three functionals in SMD water (56 atoms): 848 s on 32 vCPUs (Intel Xeon)."]}